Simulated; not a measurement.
{"material": "HfMo2", "space_group": "Fd-3m (227)", "method": "Plane-wave PAW DFT in our DFT code, on a perfect, fully ordered crystal, which may really be disordered, or stable only at another pressure or temperature. The main method, r²SCAN, relaxed it at 0 K within its space group, and searched its primitive cell for a lower electronic or magnetic state. Its Fermi surface is in r²SCAN, PBEsol, LAK (the meta-GGA of Lebeda, Aschebrock and Kümmel), HSE06 and r²SCAN with spin–orbit coupling, all from that structure and any moments, with no further search. Spin–orbit coupling is left out unless it's named. The interpolated bands were cut into sheets at a row of energies, for a thermal mean at 295 K, and Chambers's formula was summed over the electrons' semiclassical orbits on them, without magnetic breakdown. Except in any section on phonons, the scattering isn't calculated. Every state is assumed to have either the same mean free path λ or the same relaxation time, whose size then cancels from the weak-field Hall coefficient.", "definitions": "The Hall tensor R is that of E = (R B) × J, and is negative for electrons. Its mean is a third of its trace. The Hall density is 1/|eR|, from that mean, and counts the carriers only for a single round pocket. ρλ is the resistivity times an equal path, and its mean is that of the mean conductivity. The Hall mobility is the size of the mean R over the mean resistivity, so in an anisotropic metal it mixes directions. It's left out where the anisotropy is extreme, or puts it above the mobility for every choice of axes. The ballistic conductance is per area of the named plane. x lies along a, y in the plane of a and b, and z at right angles to both.", "tests": "Our tests, as shares of a Hall tensor's largest component (or of 0.5e-10 m³/C, if that is more), for assumed scattering: in the main method, finer meshes and sheets moved about 4,000 metals' tensors at 0 K by a median 0.3%, about one in 100 by over 10%, and the worst by 56%. Our own sum over the triangles stands in for the orbits where the usual sheets failed, where ρλ differs over tenfold between directions, or where the tensors at 0 and 295 K lie very far apart. In PBEsol, VASP with BoltzTraP2 repeated 131 cells of up to 8 atoms within a median 2.5% for equal paths and 5% for equal times, though a tenth were over about 20% off, and the worst 73%. The finer settings moved the mean transverse magnetoresistance at 100 T nm by a median 0.3% of itself and up to 20%, where it's over 0.001%. HSE06's k-mesh is twice as coarse as the others', and neither it nor the phonons' meshes were tested.", "lab_check": "Our Hall coefficients missed their lab check, which was fixed beforehand for equal paths. In 15 nonmagnetic compounds at room temperature, two of them silicides and none an aluminide, the main method's differed from the measured ones by a median 59%, with one sign wrong, and 5 of 14 elements' signs were wrong too. For equal times the compounds' differed by 57%, with no sign wrong. With the phonons' own scattering they differed by 39%, with no sign wrong, in the 14 that gave a value. Most of the measurements are of films or were read off figures, and three doubtful ones were left out. Other studies of three of our worst misses, which we looked for only afterwards, differ from those used by up to tenfold and lie nearer to ours, so these figures may overstate our errors up to twofold.", "series": ["Crystals in Fd-3m with 2 Hf and 4 X in the primitive cell: Hall coefficients"], "doubts": ["Some of these results are doubtful; see the notes after them."], "with_the_phonons'_scattering": {"method": "The linearised Boltzmann equation was solved at 295 K, at each functional's own 0 K lattice and without spin–orbit coupling, with harmonic phonons and their couplings from density-functional perturbation theory. It leaves out thermal expansion, anharmonicity, defects and all other scattering. The mean free path is ρλ over the resistivity, averaged over three axes.", "by_method": {"r²SCAN": {"Hall_coefficient_1e-10_m3_C": 1.36, "resistivity_uohm_cm": 11.9, "mean_free_path_nm": 10.1, "Hall_mobility_cm2_V_s": 11.0, "cell_lengths_A": [7.548, 7.548, 7.548]}}, "the_resistivity's_lab_check": "This method missed its lab check. At room temperature the main method differed from the measured phonon-limited resistivities of 10 compounds by a factor of 1.6 on average (7 too low). Studies of one compound can differ by 70%. It differed from 16 less certain values, most of which include defects' resistance, by a factor of 1.9 on average (15 too low)."}, "Hall_coefficient_at_295_K_for_assumed_scattering_1e-10_m3_C": {"r²SCAN": {"equal_mean_free_paths": 0.043, "equal_relaxation_times": 1.12}, "PBEsol": {"equal_mean_free_paths": 0.145, "equal_relaxation_times": 1.25}, "LAK": {"equal_mean_free_paths": -0.072, "equal_relaxation_times": 0.974}, "HSE06": {"equal_mean_free_paths": -0.252, "equal_relaxation_times": 0.789}, "r²SCAN with spin–orbit coupling": {"equal_mean_free_paths": 0.009, "equal_relaxation_times": 1.04}}, "its_mean_for_equal_paths": {"sign": "The methods disagree on its sign.", "range_across_methods_1e-10_m3_C": 0.397, "as_percent_of_their_mean_size": 380.0, "equal_times_give_the_opposite_sign_in": ["LAK", "HSE06"]}, "from_that_mean": {"PBEsol": {"sign": "as of holes", "Hall_density_1e22_per_cm3": 42.9, "Hall_density_per_atom": 7.69, "Hall_mobility_for_each_nm_of_path_cm2_V_s": 0.123}}, "by_band_in_r²SCAN_for_equal_paths": {"about": "The bands near the Fermi level, upwards in energy, but for those with next to no part. Two that a screw axis sticks together on a face of the zone count as one.", "bands": [{"percent_of_the_conductivity": 3.1, "part_of_the_mean_Hall_coefficient_1e-10_m3_C": 0.324}, {"percent_of_the_conductivity": 5.5, "part_of_the_mean_Hall_coefficient_1e-10_m3_C": 0.439}, {"percent_of_the_conductivity": 6.6, "part_of_the_mean_Hall_coefficient_1e-10_m3_C": 0.47}, {"percent_of_the_conductivity": 29.0, "part_of_the_mean_Hall_coefficient_1e-10_m3_C": 1.0}, {"percent_of_the_conductivity": 36.0, "part_of_the_mean_Hall_coefficient_1e-10_m3_C": -0.635}, {"percent_of_the_conductivity": 19.8, "part_of_the_mean_Hall_coefficient_1e-10_m3_C": -1.56}]}, "magnetoresistance": {"about": "The rise of the resistivity in a field, in % and to no finer than 0.001, for equal paths. It depends only on the field times the path. A mean is over fields and currents along x, y and z. These values have no lab check.", "transverse_mean": {"r²SCAN": {"100 T nm": 0.51, "1000 T nm": 23.0}, "PBEsol": {"100 T nm": 0.52, "1000 T nm": 23.0}, "LAK": {"100 T nm": 0.51, "1000 T nm": 24.0}, "HSE06": {"100 T nm": 0.53, "1000 T nm": 24.0}, "r²SCAN with spin–orbit coupling": {"100 T nm": 0.49, "1000 T nm": 23.0}}, "longitudinal_mean": {"r²SCAN": {"100 T nm": 0.11, "1000 T nm": 3.7}, "PBEsol": {"100 T nm": 0.12, "1000 T nm": 4.0}, "LAK": {"100 T nm": 0.099, "1000 T nm": 3.4}, "HSE06": {"100 T nm": 0.1, "1000 T nm": 3.5}, "r²SCAN with spin–orbit coupling": {"100 T nm": 0.086, "1000 T nm": 3.4}}}, "Fermi_surface": {"r²SCAN": {"rho_lambda_1e-16_ohm_m2": 12.1, "mean_speed_1e5_m_s": 6.54, "ballistic_conductance_1e15_S_m2": {"(001)": 0.614, "(110)": 0.621, "(111)": 0.607}}, "PBEsol": {"rho_lambda_1e-16_ohm_m2": 11.8, "mean_speed_1e5_m_s": 6.17, "ballistic_conductance_1e15_S_m2": {"(001)": 0.629, "(110)": 0.636, "(111)": 0.62}}, "LAK": {"rho_lambda_1e-16_ohm_m2": 12.4, "mean_speed_1e5_m_s": 6.67, "ballistic_conductance_1e15_S_m2": {"(001)": 0.6, "(110)": 0.606, "(111)": 0.594}}, "HSE06": {"rho_lambda_1e-16_ohm_m2": 12.9, "mean_speed_1e5_m_s": 7.58, "ballistic_conductance_1e15_S_m2": {"(001)": 0.575, "(110)": 0.582, "(111)": 0.572}}, "r²SCAN with spin–orbit coupling": {"rho_lambda_1e-16_ohm_m2": 12.2, "mean_speed_1e5_m_s": 6.47, "ballistic_conductance_1e15_S_m2": {"(001)": 0.61, "(110)": 0.618, "(111)": 0.604}}}, "at_0_K": {"Hall_coefficient_1e-10_m3_C": {"r²SCAN": {"equal_mean_free_paths": 0.046, "equal_relaxation_times": 1.11}}, "largest_change_of_a_component_with_finer_meshes_and_sheets_in_r²SCAN": {"equal_mean_free_paths": {"1e-10_m3_C": 0.0, "percent_of_the_largest_component": 0.5}, "equal_relaxation_times": {"1e-10_m3_C": 0.002, "percent_of_the_largest_component": 0.1}}}, "copper_calculated_likewise": {"Hall_coefficient_at_295_K_1e-10_m3_C": {"with_the_phonons'_scattering": {"r²SCAN": -0.399, "PBEsol": -0.389, "RPBE": -0.477}, "equal_mean_free_paths": {"r²SCAN": -0.357, "PBEsol": -0.358, "LAK": -0.35, "HSE06": -0.375}, "equal_relaxation_times": {"r²SCAN": -0.452, "PBEsol": -0.453, "LAK": -0.444, "HSE06": -0.472}}, "transverse_magnetoresistance_at_100_T_nm_percent": {"r²SCAN": 0.027, "PBEsol": 0.027, "LAK": 0.027, "HSE06": 0.028}}, "structure_in_r²SCAN": {"conventional_cell": {"lengths_A": [7.5479, 7.5479, 7.5479], "angles_deg": [90.0, 90.0, 90.0]}, "primitive_vectors_A": [[0.0, 3.7739, 3.7739], [3.7739, 0.0, 3.7739], [3.7739, 3.7739, 0.0]], "fractional_sites": [["Hf", 0.75, 0.75, 0.75], ["Hf", 0.5, 0.5, 0.5], ["Mo", 0.125, 0.125, 0.125], ["Mo", 0.125, 0.125, 0.625], ["Mo", 0.125, 0.625, 0.125], ["Mo", 0.625, 0.125, 0.125]]}, "notes_on_the_results": {"doubts": ["In HSE06 the program warned of a possible lower state, with a gap or unpaired spins, though true metals can get that warning too. None was searched for.", "In r²SCAN its bands' parts of the mean Hall coefficient for equal paths nearly cancel, so unequal scattering could change even its sign."]}, "run_times": ["r²SCAN relaxation of the crystal, with a search for lower electronic states, in our DFT code (6 atoms): 57 s on 32 vCPUs (AMD EPYC 9755).", "r²SCAN Fermi sheets at 295 K, with their orbits in a magnetic field, in our DFT code (6 atoms): 55 s on 16 vCPUs (Intel Xeon).", "r²SCAN Fermi sheets at 0 K, with their orbits in a magnetic field, in our DFT code, 2 runs (6 atoms): 25 to 29 s each on 16 vCPUs (Intel Xeon).", "PBEsol Fermi sheets at 295 K, with their orbits in a magnetic field, in our DFT code (6 atoms): 47 s on 16 vCPUs (Intel Xeon).", "LAK Fermi sheets at 295 K, with their orbits in a magnetic field, in our DFT code (6 atoms): 27 s on 16 vCPUs (AMD EPYC).", "HSE06 Fermi sheets at 295 K, with their orbits in a magnetic field, in our DFT code (6 atoms): 38 s on 16 vCPUs (AMD EPYC).", "r²SCAN with spin–orbit coupling Fermi sheets at 295 K, with their orbits in a magnetic field, in our DFT code (6 atoms): 82 s on 16 vCPUs (Intel Xeon).", "r²SCAN phonons and their Hall coefficient, in our DFT code (6 atoms): 729 s on 32 vCPUs (AMD EPYC)."]}